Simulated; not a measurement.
{"formula": "Cs2Mn(SO4)2·6H2O", "space_group": "P2_1/c", "property": "relaxed structure and formation energy", "method": {"name": "r²SCAN+U (U = 1.7 eV on Mn)", "program": "dft", "known_error": "On oxides and halides with a U in our tests, it missed measured formation enthalpies by 0.03 eV per atom and volumes by 1% on average. Its competing phases and elements may have used one too. Put on one zero, their energies agreed within 0.13 meV per atom in nine of ten, but about one magnetic run in fifty ended in another state."}, "notes": ["The hull is built from a list of measured and predicted phases of these elements, in the same method. Most of those were relaxed by a learned potential and then loosely by DFT, which in a few left the potential's cell as it was.", "The energies of the metals with a U, and of O₂, F₂ and Cl₂, each have a shift that is fitted to measured formation enthalpies.", "The formation energy leaves out zero-point energy, which matters with so much hydrogen.", "A label such as H1 counts that element's sites, in the structure's order.", "The formation energy is relative to bcc Cs, Mn's fitted energy, H₂ molecules, orthorhombic S₈ and O₂'s fitted energy.", "Our list of phases has no other structure of this formula, so none was compared.", "In our tests on oxides of divalent Mn or Ni, the gap in r²SCAN with a U was mostly too narrow, by up to 1.8 eV.", "r²SCAN+U can choose the wrong magnetic order, or give one to a crystal that really has none."], "caution": "Some of these results are doubtful; see the notes after them.", "structure": {"cell": {"a": 6.389, "b": 12.954, "c": 9.385, "beta": 107.09}, "sites": [["Cs", "4e", 0.3546, 0.1439, 0.6327], ["Mn", "2a", 0, 0, 0], ["H", "4e", 0.025, 0.6869, 0.6576], ["H", "4e", 0.0796, 0.6012, 0.7814], ["H", "4e", 0.0897, 0.1314, 0.2425], ["H", "4e", 0.3209, 0.1026, 0.2188], ["H", "4e", 0.3182, 0.6439, 0.5206], ["H", "4e", 0.3444, 0.5659, 0.4015], ["S", "4e", 0.2615, 0.6442, 0.1023], ["O", "4e", 0.0008, 0.1139, 0.8237], ["O", "4e", 0.0614, 0.681, 0.1374], ["O", "4e", 0.1647, 0.1148, 0.1682], ["O", "4e", 0.2012, 0.5783, 0.968], ["O", "4e", 0.3041, 0.5702, 0.4944], ["O", "4e", 0.3983, 0.5825, 0.2299], ["O", "4e", 0.3917, 0.7339, 0.0797]], "relaxed_in": "r²SCAN+U (U = 1.7 eV on Mn)", "before_relaxation": {"source": "a measured one from the Crystallography Open Database", "space_group": "P2_1/c", "cell": {"a": 6.386, "b": 12.963, "c": 9.418, "beta": 107.17}, "sites": [["Cs", "4e", 0.3561, 0.1436, 0.6303], ["Mn", "2a", 0, 0, 0], ["H", "4e", 0.018, 0.672, 0.66], ["H", "4e", 0.064, 0.604, 0.747], ["H", "4e", 0.1, 0.129, 0.234], ["H", "4e", 0.269, 0.105, 0.204], ["H", "4e", 0.319, 0.636, 0.516], ["H", "4e", 0.329, 0.566, 0.439], ["S", "4e", 0.26, 0.6454, 0.1017], ["O", "4e", 0.0053, 0.1125, 0.8261], ["O", "4e", 0.0616, 0.6824, 0.136], ["O", "4e", 0.164, 0.1122, 0.1692], ["O", "4e", 0.2001, 0.5816, 0.9676], ["O", "4e", 0.3035, 0.5697, 0.4956], ["O", "4e", 0.3935, 0.5827, 0.2269], ["O", "4e", 0.3926, 0.7341, 0.0822]]}}, "values": {"formation_energy_eV_per_atom": -1.487, "energy_above_hull_meV_per_atom": 0, "band_gap_eV": 4.32, "gap_is_direct": false, "least_direct_gap_eV": 4.34, "density_g_per_cm3": 2.78, "volume_Å3_per_atom": 11.97, "magnetic_order": "ferromagnetic", "kind_of_order_is_decided_in_this_method": false, "net_moment_μB_per_formula_unit": 5.0, "dimensions_of_bonding": 3, "is_polar": false, "nearest_neighbours_Å": {"H–O": 0.98, "S–O": 1.48, "Mn–O": 2.16, "Cs–O": 3.06}, "neighbours": {"Cs": "10 O at 3.06 to 3.66 Å [2 more O at 3.94 to 4.01 Å]", "Mn": "6 O (2 at 2.16, 2 at 2.20 and 2 at 2.22 Å) [MnO₆ octahedron, angles 86 to 94°]", "H1, H2, H4 and H5": "1 O at 0.98 Å, facing 1 O at 1.70 to 1.74 Å (O–H···O 168 to 176°)", "H3 and H6": "1 O at 0.98 Å, facing 1 O at 1.76 to 1.80 Å (O–H···O 169 to 171°)", "S": "4 O (2 at 1.48 and 2 at 1.49 Å)", "O1, O3 and O5": "2 H at 0.98 Å (104 to 109° apart), 1 Mn at 2.16 to 2.22 Å and 1 Cs at 3.29 to 3.66 Å", "O2 and O6": "1 S at 1.49 Å and 1 Cs at 3.06 to 3.12 Å", "O4": "1 S at 1.48 Å and 3 Cs (1 at 3.28, 1 at 3.35 and 1 at 3.50 Å)", "O7": "1 S at 1.48 Å and 2 Cs at 3.14 Å"}, "shortest_distances_of_other_pairs_Å": {"Cs–S": 3.75}, "lowest_mixture_of_other_formulas": [{"formula": "H2O", "space_group": "Cmc2_1", "share_of_atoms": 0.581, "formation_energy_eV_per_atom": -1.094, "structure_is_from": "the Materials Project"}, {"formula": "Cs2Mn2(SO4)3", "space_group": "P2_13", "share_of_atoms": 0.306, "formation_energy_eV_per_atom": -1.973, "structure_is_by_analogy": true}, {"formula": "Cs2SO4", "space_group": "Pnma", "share_of_atoms": 0.113, "formation_energy_eV_per_atom": -2.128, "structure_is_from": "the Materials Project"}], "energy_above_that_mixture_meV_per_atom": -7}, "measured": ["Measured at an unlisted temperature: a = 6.386 Å, b = 12.963 Å, c = 9.418 Å and β = 107.17° (Euler et al., Zeitschrift für Kristallographie - New Crystal Structures 218, 409, 2003; COD 8100507). The relaxed volume is 0.3% smaller. In the measured cell, the relaxed fractional coordinates put every atom but H within 0.05 Å of its measured place, and every H within 0.40 Å. A measured place of H is often rough, above all where it was found with X-rays, which hardly see H and put it too near the atom that it is bonded to.", "Measured: density 2.763 g/cm³ (Tutton salt, X-ray density).", "Measured: density 2.7375 g/cm³ (Tutton salt, 293 K)."], "notes_on_the_results": {"notes": ["DFT reaches this structure both by itself and after a learned potential has taken the relaxation's first steps. No distortion of lower symmetry was looked for, except any that an order of spins or orbitals brings, so the crystal may be unstable against one.", "The lowest orders that were compared lie within 1 meV per magnetic atom of each other, so in this method the crystal would order only below about 10 K, if at all, unless other pairs of spins couple more strongly.", "The relaxed crystal is itself among the listed phases, one from the Materials Project, and the Materials Project or the COD lists a sample in its space group.", "The magnetic order is undecided, since the lowest states are too close to rank with confidence.", "The gap depends on the order: in r²SCAN+U and on the same k-points, another state, with opposed spins and no net moment, has a gap that is 0.07 eV wider.", "Occupations of the d shells' natural orbitals, out of 1 for each spin, with U = 1.7 eV on Mn: Mn, majority 1.00 × 3, 0.99 × 2 and minority 0.08, 0.07, 0.02 × 2, 0.01.", "The band gap is indirect, from the zone-boundary point k = (0.5, 0, 0) to Γ. Both edges of the gap belong to the majority spin. The least direct gap within one spin lies at Γ. Here k is in the reciprocal axes of the conventional cell."]}, "run_times": {"relaxation_and_ground_state": ["The learned potential PET-OMat, first guess at the structure, which DFT may not use (62 atoms): 32 s on 4 vCPUs (AMD EPYC).", "r²SCAN+U single point, 12 runs (spin-polarised): from 14 s (62 atoms, 12 k-points, light settings) to 55 s (62 atoms, 63 k-points) on 16 vCPUs, summing to 5.3 min.", "r²SCAN+U relaxation, 2 runs (62 atoms, 12 k-points, spin-polarised, 7 steps): 38 to 46 s each on 16 vCPUs (AMD EPYC).", "r²SCAN+U single point with band energies, 2 runs (62 atoms, 63 k-points, spin-polarised): 70 s (bands at 20 k-points) and 2.1 min (bands at 70 k-points) on 16 vCPUs (AMD EPYC).", "Together these used 2.7 vCPU-hours."]}}